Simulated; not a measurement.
{"formula": "Y6ZnAl", "space_group": "I4/mmm", "property": "magnetic ground state among collinear orders", "method": {"name": "r²SCAN", "program": "dft", "known_error": "On metals with no moment on V to Ni or in an f shell in our tests, it told rightly whether a magnet has a net moment or is an antiferromagnet in 4 of 7, gave moments to 7 of 18 that have no magnetic order, and made weak magnets' moments several times too large. Its competing phases and elements may have used any of our builds. Put on one zero, their energies agreed within 0.13 meV per atom in nine of ten, but about one magnetic run in fifty ended in another state."}, "notes": ["The moments are spins alone, and a site's is that within a sphere whose radius is about 0.4 of its atom's shortest bond.", "A label such as Y1 counts that element's sites, in the structure's order.", "r²SCAN can give a metal moments that are too large, or that the real one lacks, and can choose the wrong order."], "caution": "Some of these results are doubtful; see the notes after them.", "structure": {"cell": {"a": 5.118, "c": 17.461}, "sites": [["Y", "4e", 0, 0, 0.2538], ["Y", "8g", 0, 0.5, 0.1022], ["Zn", "2a", 0, 0, 0], ["Al", "2b", 0, 0, 0.5]], "relaxed_in": "r²SCAN", "starting_structure": "a calculated one from the Alexandria database"}, "values": {"magnetic_order": "antiferromagnetic", "kind_of_order_is_decided_in_this_method": true, "net_moment_μB_per_formula_unit": 0.0, "site_moments_μB": {"Y1": [0.36, -0.36]}, "list_of_orders": [{"order": "the ground state's order (spins opposed in half of the Y1–Y1 pairs at 3.63 Å and all at 5.13 Å)", "energy_meV_per_magnetic_atom": -37}, {"order": "spins opposed in all of the Y2–Y2 pairs at 3.56 Å, 1/4 of the Y1–Y1 pairs at 3.63 Å, none of the Y1–Y2 pairs at 3.66 Å and half of the Y1–Y1 pairs at 5.13 Å (0.2 to 0.5 μB on only 2/3 of the Y)", "energy_meV_per_magnetic_atom": -32}, {"order": "spins opposed in none of the Y2–Y2 pairs at 3.56 Å, 1/4 of the Y1–Y1 pairs at 3.63 Å, none of the Y1–Y2 pairs at 3.66 Å and half of the Y1–Y1 pairs at 5.13 Å (0.2 to 0.5 μB on only 2/3 of the Y)", "energy_meV_per_magnetic_atom": -26}, {"order": "parallel spins (0.2 to 0.6 μB on Y)", "energy_meV_per_magnetic_atom": 0}]}, "ground_state": {"method": "r²SCAN", "program": "dft", "energy_above_hull_meV_per_atom": 43}, "notes_on_the_results": {"notes": ["By their coarse meshes of k-points, the list's energies can be several meV off.", "Spins are opposed in half of the Y1–Y1 pairs at 3.62 Å and in all at 5.12 Å.", "This is the lowest state found from 11 collinear starts. The list's distances and energies, per magnetic atom, are from rougher runs with fewer k-points, on the structure relaxed from parallel spins. With the two compared states relaxed and with the full k-points, this state lies 43 meV per magnetic atom below parallel spins. The list leaves out further states, from −24 up. The atoms that count as magnetic here are 1/3 of the Y.", "In its magnetic order, a distortion strains the crystal by up to 0.3%, which is averaged out in the structure that is given."]}}